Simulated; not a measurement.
{"formula": "La10Ga3Bi3", "space_group": "P-62m", "property": "magnetic ground state among collinear orders", "method": {"name": "r²SCAN", "program": "dft", "known_error": "On metals with no moment on V to Ni or in an f shell in our tests, it told rightly whether a magnet has a net moment or is an antiferromagnet in 4 of 7, gave moments to 7 of 18 that have no magnetic order, and made weak magnets' moments several times too large. Its competing phases and elements may have used any of our builds. Put on one zero, their energies agreed within 0.13 meV per atom in nine of ten, but about one magnetic run in fifty ended in another state."}, "notes": ["The values leave out spin–orbit coupling."], "values": {"magnetic_order": "none", "kind_of_order_is_decided_in_this_method": true, "net_moment_μB_per_formula_unit": 0.0}, "structure": {"cell": {"a": 9.386, "c": 6.981}, "sites": [["La", "3f", 0.2374, 0, 0], ["La", "3g", 0.7544, 0, 0.5], ["La", "4h", "1/3", "2/3", 0.2197], ["Ga", "3f", 0.6077, 0, 0], ["Bi", "3g", 0.3943, 0, 0.5]], "relaxed_in": "r²SCAN", "starting_structure": "a calculated one from the Alexandria database"}, "ground_state": {"method": "r²SCAN", "program": "dft", "energy_above_hull_meV_per_atom": 67}, "notes_on_the_results": {"notes": ["No lower state came from starting with parallel or opposed spins. The relaxation ended with a net 0.14 μB in its cell of 16 atoms, which counts as only a trace, so the final run had no spin."]}}